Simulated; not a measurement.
{"formula": "LaZn", "space_group": "Pm-3m", "property": "optical response and colour of a metal", "method": {"name": "r²SCAN", "program": "dft", "known_error": "In our tests on 21 metals, its reflectance near 633 nm missed the measured one by 4 percentage points in the median, but by 19 to 28 in copper, TiN and AuAl₂, and in an earlier test by 38 in VN."}, "notes": ["The spectrum is that of independent particles, without local fields or spin–orbit coupling. The free electrons' damping isn't calculated, but taken as 0.1 eV. The transitions between bands are smeared by 0.1 eV, and their lifetimes, which would smooth peaks and dips, are left out.", "A reflectance is a flat surface's at normal incidence, and the colour is that of its mirror reflection in daylight. They and ε are means over polarisations. The film is free-standing and has that mean ε, and the sunlight is AM1.5G. The sphere is far smaller than the wavelength, and a value for a range is a mean over photon energy. The dip is the lowest clear local minimum from 390 to 750 nm, and its place is only rough.", "r²SCAN misplaces the f levels of La, so the transitions from or to them are unreliable.", "The lowest plasmon is taken as the first energy at which ε₁ rises through zero with an ε₂ under 2, or under 5 if that zero is sharp. The strongest peak of energy loss can lie far higher. Over 8 eV ε₁ often grazes zero, so the plasmon can be many eV wide, and another zero could have counted. Its energy hasn't been tested against measurement."], "structure": {"cell": {"a": 3.753}, "sites": [["La", "1a", 0, 0, 0], ["Zn", "1b", 0.5, 0.5, 0.5]], "relaxed_in": "r²SCAN", "starting_structure": "a measured one from the Crystallography Open Database"}, "values": {"unscreened_plasma_energy_of_free_electrons_eV": 4.76, "lowest_plasmon_eV": 9.92, "interband_onset_eV": null, "reflectance_percent": {"450 nm": 66, "550 nm": 63, "633 nm": 58, "650 nm": 58}, "permittivity_at_633_nm": {"ε1": -3.4, "ε2": 21}, "dip_in_reflectance": {"wavelength_nm": 630, "reflectance_percent": 58}, "interband_ε2": {"0.5 eV": 29, "0.75 eV": 23, "1 eV": 28, "1.25 eV": 34, "1.5 eV": 31, "2 eV": 21, "3 eV": 7.9, "5 eV": 6.1}, "plasmonic_quality_−ε1/ε2_at_633_nm": 0.17, "colour_CIELAB": {"L*": 83, "a*": -5, "b*": -2, "C*": 5}, "sunlight_absorbed_by_an_opaque_piece_percent": 37, "daylight_through_a_10_nm_film_percent": 20, "absorption_of_a_small_sphere_in_water_um2_per_um3": {"400 to 700 nm": 20, "700 to 1350 nm": 4.9}, "mean_interband_ε2_from_800_to_2500_nm": 29}, "ground_state": {"method": "r²SCAN", "program": "dft", "energy_above_hull_meV_per_atom": 0, "magnetic_order": "none"}, "notes_on_the_results": {"notes": ["The mean ε₁ first rises through zero at 0.96 eV, but with an ε₂ of 30 that is too damped to count as a plasmon. The lowest zero that is sharp, or has little loss, is the plasmon at 9.92 eV.", "Up to 8 eV, the mean ε₂ of the transitions between bands has local peaks of 34 at 1.3 eV and 7.8 at 4.5 eV. It is already over 1 at 0.3 eV, the lowest energy that is looked at, so no onset is given. A clear window, in which it stays under 1 just above the plasmon, is looked for only where the plasmon lies under 5 eV.", "Between 0.5 and 5 eV, a small sphere of it in water absorbs with its most prominent peak at 4.00 eV, where its cross-section for each volume is 68 μm² per μm³ and ε is −1.6 + 5.7i. By 5 eV that cross-section has risen further, to 82. The sphere's plasmon needs ε₁ near −3.5 and a small ε₂."]}, "run_times": {"this_property": ["r²SCAN single point with independent-particle optics (2 atoms, 1,024 k-points, 28 empty bands): 13 s on 4 vCPUs (AMD EPYC)."]}}